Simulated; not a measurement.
{"formula": "Y2NBr2Cl", "space_group": "C2/m", "property": "spin–orbit splittings at the band edges", "method": {"name": "r²SCAN with spin–orbit coupling", "program": "dft", "known_error": "In our tests on 11 semiconductors with no atom heavier than tellurium, r²SCAN's split-off energies were typically 5% under the measured ones (in Carrier and Wei, arXiv:cond-mat/0403409), while its gaps are usually too narrow, and its spin splittings have had only one test against measurement (Sakano et al., arXiv:1205.3005)."}, "notes": ["The bands, and so the gap, were made self-consistent with spin–orbit coupling, with no atom moved.", "The crystal has an inversion, which with time reversal keeps every level twofold, so no band's spins are split.", "Coordinates of k are in the reciprocal axes of the conventional cell.", "The remaining notes are on the crystal's structure and ground state.", "The gap of a halide in r²SCAN+rVV10 is typically 25 to 35% too narrow, by our tests."], "caution": "The crystal's structure or ground state is in some doubt; see the notes after the results.", "values": {"r²SCAN_gap_without_the_coupling_eV": 2.24, "r²SCAN_gap_with_the_coupling_eV": 2.24, "valence_top_at": "near k = (0, 0.5, 0.5)", "conduction_bottom_at": "zone-boundary point k = (1, 0, 0)", "valence_spin_splitting_meV": 0, "valence_spin_splitting_coefficient_α_eV_Å": 0, "conduction_spin_splitting_meV": 0, "conduction_spin_splitting_coefficient_α_eV_Å": 0}, "structure": {"cell": {"a": 15.981, "b": 3.851, "c": 10.578, "beta": 118.97}, "sites": [["Y", "4i", 0.0862, 0, 0.4533], ["Y", "4i", 0.367, 0, 0.2128], ["N", "4i", 0.0733, 0, 0.6551], ["Br", "4i", 0.16, 0, 0.0224], ["Br", "4i", 0.4441, 0, 0.7674], ["Cl", "4i", 0.2811, 0, 0.3931]], "relaxed_in": "r²SCAN+rVV10", "starting_structure": "a calculated one from the Open Quantum Materials Database"}, "ground_state": {"method": "r²SCAN+rVV10", "program": "dft", "energy_above_hull_meV_per_atom": 0, "magnetic_order": "none"}, "notes_on_the_results": {"notes": ["Without the coupling, neither edge is a threefold level that lies clear of the other bands, so no split-off energy is given.", "The remaining notes are on the crystal's structure and ground state.", "The crystal's strongest bonds, judged by their lengths, formed layers before its relaxation, and now form a three-dimensional network."]}, "run_times": {"this_property": ["r²SCAN single point, 2 runs (12 atoms): 5 s (36 k-points) and 17 s (144 k-points) on 4 vCPUs.", "r²SCAN single point with band energies (12 atoms, 36 k-points, bands at 98 k-points): 7 s on 16 vCPUs (AMD EPYC).", "r²SCAN single point with band energies, 2 runs (12 atoms, 36 k-points): 8 s (bands at 15 k-points) and 16 s (bands at 55 k-points) on 4 vCPUs (AMD EPYC).", "r²SCAN+SOC single point with band energies (12 atoms, 36 k-points, with a search for the band edges over many further k-points): 11 s on 16 vCPUs (AMD EPYC).", "Together these used 7.9 vCPU-minutes."]}}